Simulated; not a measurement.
{"formula": "Sr2IrSi3", "space_group": "Fmmm", "property": "Bader charges", "method": {"name": "r²SCAN, with Bader's analysis of the density", "program": "our DFT code", "known_error": "In our tests on over 100 crystals, our DFT code's and VASP's mean charges of an element differed by 0.01 e in the median, and by about 0.3 e at most, in perchlorates, where our DFT code's match a calculation with all the electrons."}, "notes": ["A Bader charge is not an oxidation state: in a salt it's usually smaller, and in an alloy it also counts how the atoms share the space.", "Our own script averages the atoms' charges, and gives any maximum of the density on a bond between two like atoms of a non-metal or metalloid to those atoms.", "Electrons between the atoms, as in an electride, count as an atom's unless the density has a maximum there.", "The values leave out spin–orbit coupling."], "values": {"mean_charges_e": {"Sr": 1.41, "Ir": -2.08, "Si": -0.24}, "mean_basin_volumes_Å3": {"Sr": 19.1, "Ir": 32.1, "Si": 23.0}}, "structure": {"cell": {"a": 8.251, "b": 9.47, "c": 14.265}, "sites": [["Sr", "8f", 0.25, 0.25, 0.25], ["Sr", "8h", 0, 0.2453, 0], ["Ir", "8i", 0, 0, 0.1661], ["Si", "8i", 0, 0, 0.3286], ["Si", "16n", 0.2442, 0, 0.0855]], "relaxed_in": "r²SCAN", "starting_structure": "a calculated one from the Alexandria database"}, "ground_state": {"method": "r²SCAN", "program": "our DFT code", "energy_above_hull_meV_per_atom": 54, "magnetic_order": "none"}, "run_times": {"this_property": ["Our DFT code, r²SCAN single point with Bader charges (12 atoms, 360 k-points): 14 s on 16 vCPUs (AMD EPYC)."]}}